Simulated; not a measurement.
{"formula": "ScGa2AlO6", "space_group": "C2/c", "property": "electronic permittivity and Born charges", "method": {"name": "HSE06 perturbation theory, with the ions held, on the structure from r²SCAN", "program": "dft", "known_error": "In our tests of HSE06 on 19 crystals without moments, the electronic permittivity was typically 2% from the measured one, and at worst 35% too low."}, "notes": ["The indices and the reflectance, at normal incidence, hold well below the gap and above the vibrations, and the polarisability is by Clausius and Mossotti's relation. A single permittivity is a mean over directions, and the single index and the reflectance follow from the mean electronic permittivity. The principal indices are listed lowest first, and the birefringence is their spread.", "Tensors have x along a and y in the plane of a and b, and a Born tensor is that of the atom at its site's listed position, with a row for each direction of the field. An element's sites are numbered in the structure's order.", "The structure's stability wasn't tested in HSE06.", "The remaining notes are on the crystal's structure and ground state.", "The gap in r²SCAN is typically 20 to 30% too narrow, by our tests."], "values": {"electronic_permittivity": 3.47, "refractive_index": 1.86, "principal_refractive_indices": [1.833, 1.878, 1.879], "birefringence": 0.047, "reflectance_below_the_gap": 0.091, "electronic_polarisability_Å3_per_formula_unit": 11.6, "electronic_permittivity_tensor": [[3.36, 0, 0.01], [0, 3.53, 0], [0.01, 0, 3.53]], "born_charges_e": [{"site": "Sc", "mean": 3.68, "tensor": [[3.16, 0, -0.08], [0, 4.09, 0], [-0.11, 0, 3.81]]}, {"site": "Ga", "mean": 2.9, "tensor": [[3.02, 0.15, 0.17], [0.03, 2.8, 0.19], [0.13, -0.14, 2.89]]}, {"site": "Al", "mean": 3.15, "tensor": [[2.91, 0, -0.29], [0, 3.19, 0], [-0.08, 0, 3.35]]}, {"site": "O1", "mean": -2.08, "tensor": [[-1.8, -0.57, -0.09], [-0.58, -2.28, 0.01], [-0.13, 0.08, -2.17]]}, {"site": "O2", "mean": -2.25, "tensor": [[-2.46, -0.08, -0.23], [-0.04, -2.1, 0.13], [-0.16, 0.1, -2.18]]}, {"site": "O3", "mean": -1.99, "tensor": [[-1.79, -0.29, 0.32], [-0.36, -2.05, -0.2], [0.26, -0.27, -2.12]]}]}, "structure": {"cell": {"a": 9.391, "b": 8.886, "c": 5.202, "beta": 98.39}, "sites": [["Sc", "4e", 0, 0.097, 0.25], ["Ga", "8f", 0.1859, 0.4072, 0.2965], ["Al", "4e", 0, 0.7262, 0.25], ["O", "8f", 0.1057, 0.2587, 0.0819], ["O", "8f", 0.1139, 0.0988, 0.6319], ["O", "8f", 0.1305, 0.4127, 0.6276]], "relaxed_in": "r²SCAN", "starting_structure": "a calculated one from the Alexandria database"}, "ground_state": {"method": "r²SCAN", "program": "dft", "energy_above_hull_meV_per_atom": 36, "magnetic_order": "none"}, "run_times": {"this_property": ["HSE06 single point (20 atoms, 12 k-points): 11 s on 16 vCPUs (AMD EPYC).", "HSE06 DFPT permittivity and Born charges with their ground state (20 atoms, 12 k-points, further k-points of its own for the field's response): 54 s on 16 vCPUs (AMD EPYC).", "Together these used 17 vCPU-minutes."]}}